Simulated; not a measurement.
{"formula": "ThVO4F", "space_group": "C2/m", "property": "effective masses", "method": {"name": "r²SCAN without spin–orbit coupling or phonons, as the bare bands' conductivity masses, averaged over each edge's carriers at 300 K", "program": "The DFT code and BoltzTraP2 26.3.1"}, "notes": ["A carrier's mass is the harmonic mean over directions.", "The distance to the next band is the least at one k-point, among the states within 0.1 eV of the edge.", "In reality an actinide's 5f bands are much changed by spin–orbit coupling and by correlation, which are left out, so the figures for any edge that is made of them are only a rough guide.", "Coordinates of k are in the reciprocal axes of the conventional cell.", "The remaining notes are on the crystal's structure and ground state.", "In our tests on thirteen oxides of pentavalent V, the gap in r²SCAN was from 13% narrower than the measured one to 30% wider, and more often wider."], "caution": "Some of these results are doubtful; see the notes after them.", "values": {"electron_mass_mₑ": 2.2, "electron_masses_by_direction_mₑ": {"along a": 1.8, "along b": 2.2, "normal to the ab plane": 2.9}, "electron_density_of_states_mass_mₑ": 2.1, "effective_density_of_conduction_states_at_300_K_per_cm3": 7.6e+19, "conduction_bottom_at": "zone-boundary point k = (0, 0, 0.5)", "distance_to_the_next_conduction_band_eV": 0.1, "hole_mass_mₑ": 4.0, "hole_masses_by_direction_mₑ": {"at 7° from the normal to the ab plane": 2.3, "at 7° from a": 4.2, "along b": 17}, "hole_density_of_states_mass_mₑ": 4.7, "effective_density_of_valence_states_at_300_K_per_cm3": 2.5e+20, "valence_top_at": "Γ", "distance_to_the_next_valence_band_eV": 0.2}, "structure": {"cell": {"a": 9.615, "b": 7.318, "c": 6.861, "beta": 107.17}, "sites": [["Th", "4i", 0.2176, 0, 0.1191], ["V", "4i", 0.3498, 0, 0.7196], ["O", "4i", 0.2587, 0, 0.4704], ["O", "4i", 0.4696, 0, 0.2428], ["O", "8j", 0.2003, 0.3197, 0.1498], ["F", "4i", 0.0155, 0, 0.8261]], "relaxed_in": "r²SCAN", "starting_structure": "a calculated one from the Alexandria database"}, "ground_state": {"method": "r²SCAN", "program": "dft", "energy_above_hull_meV_per_atom": 0, "magnetic_order": "none"}, "notes_on_the_results": {"on_the_method": {"known_error": "We have no test on bands as narrow as its holes', whose masses depend strongly on the functional, and whose real carriers often hop as small polarons."}}, "run_times": {"this_property": ["r²SCAN single point with band energies, 4 runs (14 atoms, 48 k-points): from 6 s (bands at 72 k-points) to 19 s (bands at 320 k-points) on 16 vCPUs, summing to 49 s.", "r²SCAN single point with band energies (14 atoms, 48 k-points, bands at 35 k-points): 16 s on 4 vCPUs (Intel Xeon).", "BoltzTraP2, band interpolation and Boltzmann transport (14 atoms, 8 bands, 361 irreducible k-points): 6 s on 4 vCPUs (AMD EPYC).", "Together these used 15 vCPU-minutes."]}}